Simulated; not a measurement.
{"formula": "La2PdZn3", "space_group": "Pmm2", "property": "electric field gradients and quadrupole couplings", "method": {"name": "r²SCAN", "program": "our DFT code", "known_error": "In our tests on 74 crystals, 83 quadrupole couplings of various elements lay typically 10% from the measured ones, and within 25% four times in five, though small ones can be far off."}, "notes": ["The gradients are for atoms at rest. Vzz is the tensor's principal value of largest size. A coupling is the size of eQVzz/h, for the isotope's tabulated quadrupole moment Q (Stone, IAEA, INDC(NDS)-0833, 2021). A site's number counts its element's sites in the structure's order.", "The gradient at Pd is what is left of large parts that cancel. In our repeats of gradients over 0.3 × 10²¹ V/m² that passed our other checks, our DFT code's and VASP's sizes differed by over a quarter at 3 of 36 sites of Pd and 12 of 55 of Pt."], "caution": "Some of these results are doubtful; see the notes after them.", "values": {"sites": {"La1": {"Vzz_1e21_V_per_m2": 0.7, "asymmetry": 0.24, "Vzz_axis": "along b", "isotope": "139La", "quadrupole_coupling_size_MHz": 3.47, "highest_NQR_line_MHz": 0.739}, "La2": {"Vzz_1e21_V_per_m2": 1.13, "asymmetry": 0.33, "Vzz_axis": "along c", "isotope": "139La", "quadrupole_coupling_size_MHz": 5.61, "highest_NQR_line_MHz": 1.19}, "Pd": {"Vzz_1e21_V_per_m2": 14.0, "asymmetry": 0.23, "isotope": "105Pd", "quadrupole_coupling_size_MHz": 224, "highest_NQR_line_MHz": 66.4}, "Zn1": {"Vzz_1e21_V_per_m2": 8.47, "asymmetry": 0.13, "isotope": "67Zn", "quadrupole_coupling_size_MHz": 25.0, "highest_NQR_line_MHz": 7.47}, "Zn2": {"Vzz_1e21_V_per_m2": 6.76, "asymmetry": 0.13, "isotope": "67Zn", "quadrupole_coupling_size_MHz": 20.0, "highest_NQR_line_MHz": 5.96}, "Zn3": {"Vzz_1e21_V_per_m2": 8.15, "asymmetry": 0.29, "isotope": "67Zn", "quadrupole_coupling_size_MHz": 24.0, "highest_NQR_line_MHz": 7.09}}}, "structure": {"cell": {"a": 3.861, "b": 4.508, "c": 7.834}, "sites": [["La", "1a", 0, 0, 0], ["La", "1b", 0, 0.5, 0.4742], ["Pd", "1c", 0.5, 0, 0.323], ["Zn", "1c", 0.5, 0, 0.6613], ["Zn", "1d", 0.5, 0.5, 0.1462], ["Zn", "1d", 0.5, 0.5, 0.8159]], "relaxed_in": "r²SCAN", "starting_structure": "a calculated one from the Alexandria database"}, "ground_state": {"method": "r²SCAN", "program": "our DFT code", "energy_above_hull_meV_per_atom": 20, "magnetic_order": "none"}, "notes_on_the_results": {"notes": ["At La1, a coarser mesh of k-points changes the gradient by 9%.", "At Pd, Zn1, Zn2 and Zn3, a coarser mesh of k-points may change the gradient by up to a quarter, or by 0.04 × 10²¹ V/m² where it is small."]}, "run_times": {"this_property": ["Our DFT code, r²SCAN single point with electric field gradients (6 atoms, 2,916 k-points): 35 s on 16 vCPUs (AMD EPYC).", "Our DFT code, r²SCAN single point with electric field gradients (6 atoms, 1,372 k-points): 73 s on 4 vCPUs (AMD EPYC).", "Together these used 14 vCPU-minutes."]}}